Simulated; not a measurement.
{"property": "core-level binding energies and their shifts (XPS)", "surface": "α-quartz SiO₂(0001) with 9.7 geminal silanols per nm²", "species": "SiCl2 (silicon dichloride), adsorbed whole. Its Si is bonded to 1 O of the surface. It accepts 1 hydrogen bond.", "structure_from": "r²SCAN+rVV10 in our DFT code relaxed it, after a search with a learned potential. It's the lowest structure found in which the adsorbate stays whole, and its reactions, which may lead lower, weren't searched for. In that functional it lies at -0.83 eV from the clean slab and the free adsorbate.", "series": ["Core levels after adsorption of SiCl2 on hydroxylated SiO₂, changing its form and face"], "slab": "The slab was cut from the bulk crystal, with five planes of Si. Its lowest layers are held at the bulk's places, and their cut bonds are capped with OH. Its top was annealed with the learned potential PET-MAD-S 1.6, and r²SCAN+rVV10 then chose among several forms. Here its cell has 36 Si, 84 O, 28 H and 2 Cl in all, on 1.44 nm², which makes 0.70 of the added species per nm².", "definition": "A binding energy is the energy that takes one electron out of that atom's core shell, with the other electrons relaxed and the nuclei held, as in the main line of an X-ray photoelectron spectrum (XPS). It counts from the clean face's vacuum level, with the substrate's own lines held where they are on the clean face, as spectra are aligned in practice. A measured spectrum counts from the sample's Fermi level, and so lies several eV lower, so it's the distances between the lines here, the substrate's included, that compare with one. A shift is this line less the other, so that a positive one is a higher binding energy. Its initial-state part is the change in the depth of the shell's Kohn–Sham level without a hole, and its final-state part is the rest, which is negative where the hole is better screened. Satellites, multiplets and vibrations are left out.", "method": "Plane-wave PAW DFT in VASP 6.6.1, in r²SCAN, HSE06 and PBEsol, all on that one structure, with a cutoff of 450 eV, real-space projectors, Gaussian smearing of 0.05 eV, the Γ point, and the Coulomb kernel cut off across the vacuum. The PAW files are Si_GW, O, H and Cl_GW. Each energy is the difference of two self-consistent total energies, with and without the hole (ΔSCF). The hole is spherical and has no spin, and the rest of the core is frozen. The runs have no spin. The electron leaves the slab. Our own classical correction turns the thin slab, with a hole in every cell, into a thick solid with one hole. It treats the hole as a charge in a layered dielectric (after Komsa and Pasquarello, Phys. Rev. Lett. 110, 095505, 2013), whose permittivity is the slab's own answer to a field in r²SCAN. With a hole the bands' fillings are held, with few or no empty bands, so VASP's warnings of too few bands and of their order are expected. The energy is minimised until a step gains under 3 meV, or for at most 16 steps (twice, if those still gain over 30), in PBEsol from the ground state's orbitals, and then in each other functional from the last one's. That aims at the state which grows out of the ground state, though where the hole pulls an empty level down, electrons can drift into it. Charges are Bader's, from critic2, and count the hole's own. They're only a rough guide to a shift, since a hole makes its atom's basin swell, and the border between two atoms of one element moves easily. So a species' gain of Bader electrons overstates what the hole draws from the slab, most of all where its atom is bonded to the surface. A bond here is a distance within about 0.4 Å of the sum of two covalent radii.", "scale": "The calculation gives only differences, so each functional is made to match one measured line of each element, which no shift depends on: Si 2p3/2 at 107.1 eV in SiH4 gas (our estimate from the 107.3 eV that Ozaki et al., 2016 give for Si 2p, which we take for the doublet's centre); Cl 2p3/2 at 207.39 eV in HCl gas (as given by Beach, 1985); O 1s at 539.9 eV in H2O gas (as given by Ozaki et al., 2016).", "known_errors": "Our lab check was on OH, water and small molecules on oxides, half of them on TiO₂. r²SCAN missed 14 measured shifts between two lines of one element in one sample by 0.30 eV on average, or 11% of their mean size (HSE06 by 0.31 eV and PBEsol by 0.29 eV), and by 1.1 at most, and had the right sign in 14 of the 14 of 0.2 eV or more. It missed 4 distances between lines of unlike elements by 0.34 eV on average, or 0.16% (HSE06 by 0.26 eV and PBEsol by 0.53 eV), and by 0.5 at most. That met our own marks. It had no case like this one, with such a species on this sort of substrate, so these values' errors may be larger. On the molecules by which we chose the PAW files, r²SCAN's shifts differed on average from those of all-electron PySCF, whose whole core relaxes, by 0.18 eV for Si (7%; 6 molecules; 0.11 eV in the final-state part alone), 0.09 eV for Cl (3%; 7 molecules; 0.03 eV in the final-state part alone) and 0.03 eV for O (2%; 8 molecules; 0.05 eV in the final-state part alone). In tests on a few insulators and semiconductors, a line moved by 0.03 eV on average and 0.16 at most with the holes twice as far apart, at the same coverage (21 holes, in PBEsol); by 0.03 eV on average and 0.10 at most with a thicker slab (9 holes, in PBEsol); by 0.01 eV on average and 0.08 at most with a finer k-mesh (15 holes, in PBEsol); by 0.03 eV on average and 0.13 at most with a cutoff of 600 eV and exact projectors (9 holes, in r²SCAN). Between our thin slabs of one compound, the distance of the substrate's own lines from each other varies by up to about 0.4 eV (0.7 in SrTiO₃). No shift of a surface species from a free molecule was checked against measurements, and such a one also has the error of the face's vacuum level. The lines are for this coverage, and include the field of the species in the other cells. In three PBEsol tests outside metals, a quarter of the coverage moved a line by 0.14 to 0.37 eV, or 14 to 27% of the species' change to the vacuum level. A line also depends on its structure: bonds 0.02 Å shorter moved one molecule's Hf 4f by 0.22 eV.", "substrate": {"about": "Its own lines are of a hole on one atom near the clean slab's middle, which is only 5 Å under its outermost atoms, moved by their initial-state shifts to the mean of that element's atoms there.", "binding_energy_eV": {"Si 2p3/2": {"r²SCAN": 108.69, "HSE06": 108.74, "PBEsol": 108.44}, "O 1s": {"r²SCAN": 538.0, "HSE06": 537.98, "PBEsol": 537.98}}, "electronic_permittivity_in_the_slab's_middle_in_r²SCAN": 2.4, "change_of_the_vacuum_level_from_the_clean_face's_in_r²SCAN_eV": 0.41}, "lines": [{"line": "Si 2p3/2", "atom": "Si1", "which_is": "Si in SiCl2, bonded to 2 Cl, and to O of the surface", "atoms_like_it_with_itself": 1, "bond_lengths_ang": {"Cl": [2.15, 2.18], "surface O": [1.97]}, "height_over_the_clean_face's_outermost_heavy_atom_ang": 2.1, "binding_energy_eV": {"r²SCAN": 107.65, "HSE06": 107.82, "PBEsol": 107.62}, "shifts": [{"from": "the substrate's own line", "eV": {"r²SCAN": -1.04, "HSE06": -0.92, "PBEsol": -0.82}, "initial-state_part_in_r²SCAN_eV": -0.85, "final-state_part_in_r²SCAN_eV": -0.19}, {"from": "free SiCl2's Si bonded to 2 Cl", "eV": {"r²SCAN": -1.58, "HSE06": -1.61, "PBEsol": -1.61}, "initial-state_part_in_r²SCAN_eV": -0.65, "final-state_part_in_r²SCAN_eV": -0.93}], "in_r²SCAN": {"bader_charge_without_and_with_the_hole_e": [1.53, 1.49], "species'_gain_of_bader_electrons_with_the_hole": 0.25, "correction_for_the_hole's_images_already_included_eV": 2.59}}, {"line": "Cl 2p3/2", "atom": "Cl2", "which_is": "Cl in SiCl2, bonded to Si", "atoms_like_it_with_itself": 2, "bond_lengths_ang": {"Si": [2.15]}, "height_over_the_clean_face's_outermost_heavy_atom_ang": 1.8, "binding_energy_eV": {"r²SCAN": 204.53, "HSE06": 204.49, "PBEsol": 204.51}, "shifts": [{"from": "free SiCl2's Cl bonded to Si", "eV": {"r²SCAN": -1.61, "HSE06": -1.61, "PBEsol": -1.64}, "initial-state_part_in_r²SCAN_eV": -0.75, "final-state_part_in_r²SCAN_eV": -0.86}], "in_r²SCAN": {"bader_charge_without_and_with_the_hole_e": [-0.76, 0.0], "species'_gain_of_bader_electrons_with_the_hole": 0.1, "range_of_the_like_atoms'_initial-state_shifts_from_this_one_eV": [0.0, 0.07], "correction_for_the_hole's_images_already_included_eV": 2.59}}, {"line": "O 1s", "atom": "O3", "which_is": "surface O bonded to H and Si, and to Si of the species", "atoms_like_it_with_itself": 1, "bond_lengths_ang": {"H": [1.0], "Si": [1.68], "species Si": [1.97]}, "hydrogen_bonds": ["donated to O, 1.76 Å from the H"], "height_over_the_clean_face's_outermost_heavy_atom_ang": 0.1, "binding_energy_eV": {"r²SCAN": 539.17, "HSE06": 539.14, "PBEsol": 539.07}, "shifts": [{"from": "the substrate's own line", "eV": {"r²SCAN": 1.16, "HSE06": 1.16, "PBEsol": 1.09}, "initial-state_part_in_r²SCAN_eV": 1.31, "final-state_part_in_r²SCAN_eV": -0.15}], "in_r²SCAN": {"bader_charge_without_and_with_the_hole_e": [-1.55, -0.96], "correction_for_the_hole's_images_already_included_eV": 2.43}}], "agreement_of_the_functionals": {"shifts_whose_sign_they_agree_on": 4, "shifts_whose_sign_they_disagree_on": 0, "their_mean_span": "0.09 eV, or 7% of the shifts' mean size"}, "clean_face's_top_atoms'_binding_energies_in_r²SCAN_eV": ["O bonded to H and Si, 0.3 Å deep: 538.32", "Si bonded to 4 O, 1.0 Å deep: 108.69", "O bonded to 2 Si, 1.5 Å deep: 538.17", "O bonded to 2 Si, 2.3 Å deep: 538.12", "Si bonded to 4 O, 2.8 Å deep: 108.73"], "structure": {"about": "In Å, with z along the outward normal. The atoms with lines are numbered, and the rest of the species and the slab's nearest atoms follow.", "cell_ang": [[12.878, 0.0, 0.0], [-6.439, 11.153, 0.0], [0.0, 0.0, 22.0]], "atoms": ["Si1 0.00 0.00 0.00", "Cl2 2.00 0.75 -0.24", "O3 -0.24 -0.04 -1.96", "Cl -1.08 1.89 0.08", "H -1.21 -0.07 -2.19", "Si 0.84 -0.66 -3.10", "H 0.11 2.62 -1.58", "O -0.12 -0.89 -4.38", "O 1.61 -1.91 -2.46", "O -2.95 -0.21 -2.41", "O 2.00 0.35 -3.54", "H 1.20 -2.76 -2.21", "H 2.67 3.33 -1.92", "O 0.58 3.03 -2.33", "H 3.59 -1.41 -1.96", "H -3.37 -1.07 -2.19", "H 4.85 0.55 -2.09", "O -2.51 1.98 -3.55", "O -1.60 -2.82 -3.55"]}, "run_times": ["the ground state of a slab in VASP, in PBEsol and then r²SCAN and then HSE06, with its answer to a field (150 atoms): 2,323 s on 16 vCPUs (AMD EPYC).", "a core hole of a slab in VASP, in PBEsol and then r²SCAN and then HSE06, 3 runs (150 atoms): 1,012 to 1,321 s each on 16 vCPUs (Intel Xeon)."]}